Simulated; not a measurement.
{"material": "amorphous SiO₂/largely crystalline HfO₂ with an oxide layer of Al, at 3.6×10¹⁴ cations/cm²", "family": "thinner and thicker dipole layers between amorphous silica and largely crystalline hafnia", "design": {"dopant": "Al", "codopant": null, "share": 50, "cations": 4}, "added_cations_1e14_per_cm2": {"Al": 3.63}, "method": "Learned potentials made this structure. NEP89 quenched the two films, and PET-MAD relaxed them, and then, with every mass set to 25 u, melted the middle of the stack at 5000 K, held it at 3200 K for 4.5 ps, cooled it to 1400 K in 9 ps and then to 100 K, and relaxed it. r²SCAN at 500 eV (PAW, Γ point, dipole correction) then relaxed it for up to 12 steps, towards 0.12 eV/Å. Atoms tagged 0 stayed where the potentials put them, and those tagged 2 moved as one body. The undoped stacks' and crystalline oxides' values were calculated beforehand in the DFT code, with the same PAW files. A threshold shift is the vacuum step of a blank, which is the same stack with a layer of HfO₂, less this stack's. The blank's layer has as many cations as this one. What HSE06 adds to the blank is taken from a blank with eight. No cell was tested for whether bonds still join the silica to the hafnia.", "check_against_measurements": "At this dose the method failed its check. With La, Al and Y, mean shifts from the blank were 0.165 V off, where predicting no shift gives 0.166, though the three came out in the measured order. From the stack with no layer, which wasn't the check's zero, they were 0.05 V off. The measured values were interpolated or scaled from other doses, and the other elements and quantities are unchecked at this one. Measured with Al alone, in other stacks: +40 mV for each 10¹⁴/cm² (Suarez-Segovia et al., IEEE Electron Device Letters), and +0.12 V for 0.56 nm of its oxide (Zheng et al., IEEE Transactions on Electron Devices, 2022).", "limits": "There is no silicon channel, gate metal or fixed charge, and the layer was put at the interface by hand. The potentials have no explicit long-range electrostatics. PET-MAD's energies favour large dipoles more than r²SCAN's do, so it probably exaggerates differences between layers. The slab's free faces can set its gap. The melt's height is fixed by an assumed volume for each oxide, which the added thickness mostly repeats.", "note": "This is one small glass. Its step scatters from glass to glass by 0.6 to 1.2 V, depending on the layer, so only the mean of many is a prediction. A state's shares are as the DFT code divides it among the atoms, and another division would give other shares.", "zero_of_the_shifts": "The blank only adds HfO₂ to HfO₂, which should shift nothing, yet its vacuum step lies 0.21 ± 0.05 V from that of the stack with no layer, for an unknown cause. So the zero of these shifts is unsure by about that much, and those from the blank were mostly more negative than the measured ones.", "threshold_shift_of_all_cells_V": {"mean": 0.254, "standard_error": 0.081, "cells": 128, "mean_from_the_stack_with_no_layer": 0.468}, "r2SCAN": {"vacuum_step_hafnia_less_silica_eV": -1.736, "slab_gap_eV": 4.21, "highest_filled_state_shares": {"O": 0.96, "Si": 0.02, "Hf": 0.02, "Al": 0.01}, "lowest_empty_state_shares": {"O": 0.41, "Si": 0.0, "Hf": 0.59, "Al": 0.0}, "threshold_shift_V": -0.184, "largest_force_left_eV_per_angstrom": 0.118, "dopants": {"Al": {"effective_coordination_number": 3.91, "oxygen_bond_angstrom": 1.76, "share_of_its_oxygens_on_Si": 0.54, "share_of_its_oxygens_on_Hf": 0.46}}, "Si_O_Si_bridges": 44, "oxygens_on_one_Si": 8, "O_O_bonds": 0}, "structure_from_the_learned_potentials": {"cell_angstrom": [10.5, 10.5, 28.0], "elements": "O O O O O O O O Si O Si O O O Si O Si O O Si O Si O O Si Si Si O O O Si O O O Si O Si O O O Si O O O O O O O O Si Si Si Si O Si O O O O Si O O Si O Si O Si O O O Si Si Hf O O Hf Hf O O O O Hf O O O O O Hf O Hf O O O O Hf O O Hf O Hf O Hf O O O O O O Hf O O O O Hf Hf Hf O Hf O O Hf O O O Hf O Hf O O O Hf Hf O O Hf O Hf O O O Hf O Hf O Al O O O Al O O O Al Al", "tags": "0010101011011011001010000001111001010101011010001010001011110011101010112121222212122121111211212112121222112222121121221121221221221121111212111111111111", "positions_angstrom": [[5.346, 7.885, 5.791], [6.791, 5.822, 6.192], [8.266, 10.06, 10.542], [0.037, 2.566, 7.007], [7.243, 8.96, 14.366], [3.437, 4.273, 8.426], [8.688, 6.562, 11.498], [1.665, 0.792, 6.039], [4.068, 9.573, 11.657], [6.109, 1.067, 10.518], [1.586, 2.216, 6.801], [7.265, 4.954, 10.158], [0.232, 9.376, 10.5], [2.336, 8.826, 7.537], [7.574, 0.87, 9.88], [1.705, 3.256, 10.269], [7.77, 0.373, 6.64], [4.191, 5.452, 6.167], [6.311, 5.637, 12.422], [1.474, 7.513, 8.014], [5.278, 3.122, 12.382], [8.383, 5.905, 6.461], [7.542, 0.557, 8.235], [5.347, 9.317, 7.987], [9.937, 8.491, 6.251], [5.214, 8.133, 9.102], [2.143, 9.734, 6.176], [10.086, 6.019, 13.781], [5.07, 8.964, 12.753], [4.311, 8.926, 10.173], [9.582, 9.961, 11.492], [5.153, 6.782, 8.187], [8.458, 3.424, 8.326], [0.886, 5.436, 11.566], [2.932, 2.97, 9.241], [4.057, 0.685, 11.875], [5.375, 6.476, 6.589], [9.345, 9.17, 12.843], [8.534, 5.994, 8.086], [2.535, 9.07, 11.828], [9.028, 3.075, 6.828], [8.331, 2.178, 13.546], [10.036, 4.69, 9.691], [8.937, 9.77, 6.34], [0.649, 7.607, 12.251], [9.098, 7.178, 5.714], [3.725, 9.862, 5.735], [1.899, 6.135, 7.234], [8.317, 2.129, 10.668], [8.52, 4.809, 9.196], [5.668, 9.146, 14.268], [2.922, 4.879, 6.995], [5.168, 9.394, 6.359], [10.449, 7.977, 7.705], [9.107, 2.158, 12.122], [0.84, 8.941, 5.472], [6.359, 7.466, 10.252], [10.067, 3.443, 12.012], [10.112, 0.904, 12.0], [0.475, 4.083, 10.839], [6.382, 10.398, 5.926], [2.355, 1.893, 8.187], [1.381, 8.363, 10.965], [4.19, 2.562, 10.076], [5.379, 4.544, 13.284], [8.192, 1.866, 6.131], [4.968, 1.917, 11.316], [2.261, 3.598, 6.203], [1.724, 7.447, 9.649], [8.988, 4.465, 5.976], [10.117, 6.241, 12.212], [7.068, 6.261, 11.126], [3.879, 2.403, 22.103], [6.758, 7.647, 18.899], [2.59, 4.156, 22.473], [5.402, 7.695, 17.165], [1.214, 4.155, 21.003], [0.091, 9.405, 20.707], [7.871, 5.898, 20.512], [7.866, 9.4, 20.512], [5.917, 4.181, 14.794], [3.876, 9.403, 22.104], [10.094, 8.225, 15.253], [5.344, 5.904, 20.705], [5.03, 7.653, 22.524], [6.724, 4.006, 18.521], [2.618, 9.403, 20.52], [5.432, 4.243, 16.752], [1.458, 7.635, 18.819], [0.192, 4.158, 17.319], [4.418, 2.425, 16.787], [7.836, 7.652, 22.465], [6.709, 0.74, 18.838], [1.438, 0.695, 18.843], [1.213, 7.656, 21.005], [1.489, 2.431, 16.901], [2.585, 0.653, 22.475], [2.764, 9.429, 18.398], [9.524, 5.802, 16.898], [3.881, 5.903, 22.101], [9.223, 7.899, 18.198], [6.465, 4.155, 20.998], [9.328, 0.298, 15.446], [10.276, 7.656, 22.528], [5.032, 4.154, 22.526], [2.588, 7.656, 22.476], [4.117, 9.349, 16.946], [4.028, 4.225, 18.46], [9.124, 9.403, 22.096], [2.621, 5.907, 20.52], [0.094, 2.406, 20.707], [5.34, 9.405, 20.708], [1.214, 9.474, 16.968], [9.126, 2.404, 22.097], [5.339, 0.567, 16.889], [0.285, 0.768, 17.058], [5.027, 0.654, 22.528], [2.971, 2.424, 18.366], [7.834, 0.656, 22.461], [10.274, 0.654, 22.525], [0.326, 7.493, 17.035], [9.238, 0.584, 18.304], [7.837, 4.157, 22.474], [5.262, 0.067, 14.941], [6.457, 0.655, 20.996], [7.868, 2.412, 20.513], [7.949, 9.446, 18.476], [0.097, 5.906, 20.712], [10.279, 4.153, 22.527], [3.951, 0.669, 18.557], [1.211, 0.655, 21.003], [9.126, 5.902, 22.099], [7.055, 1.928, 16.475], [6.682, 9.356, 16.985], [6.46, 7.655, 20.995], [3.998, 7.549, 18.625], [2.882, 5.866, 18.403], [1.474, 5.763, 16.958], [9.24, 4.06, 18.704], [2.619, 2.401, 20.521], [8.078, 5.907, 18.32], [5.342, 2.405, 20.707], [8.018, 2.38, 18.307], [1.486, 4.121, 18.907], [3.713, 6.558, 14.807], [9.463, 2.634, 16.528], [4.126, 5.906, 16.502], [5.025, 7.803, 15.04], [8.904, 9.322, 14.498], [4.001, 5.354, 13.579], [6.661, 6.006, 16.939], [2.15, 7.298, 14.868], [0.648, 7.4, 14.09], [8.397, 1.832, 15.262]]}, "structure_after_r2SCAN": {"cell_angstrom": [10.5, 10.5, 28.0], "elements": "O O O O O O O O Si O Si O O O Si O Si O O Si O Si O O Si Si Si O O O Si O O O Si O Si O O O Si O O O O O O O O Si Si Si Si O Si O O O O Si O O Si O Si O Si O O O Si Si Hf O O Hf Hf O O O O Hf O O O O O Hf O Hf O O O O Hf O O Hf O Hf O Hf O O O O O O Hf O O O O Hf Hf Hf O Hf O O Hf O O O Hf O Hf O O O Hf Hf O O Hf O Hf O O O Hf O Hf O Al O O O Al O O O Al Al", "tags": "0010101011011011001010000001111001010101011010001010001011110011101010112121222212122121111211212112121222112222121121221121221221221121111212111111111111", "positions_angstrom": [[5.346, 7.885, 5.791], [6.791, 5.822, 6.192], [8.245, 10.035, 10.486], [0.037, 2.566, 7.007], [7.152, 8.838, 14.167], [3.437, 4.273, 8.426], [8.657, 6.516, 11.428], [1.665, 0.792, 6.039], [3.978, 9.553, 11.57], [6.066, 0.959, 10.518], [1.586, 2.216, 6.801], [7.225, 4.942, 10.109], [0.23, 9.388, 10.404], [2.336, 8.826, 7.537], [7.527, 0.836, 9.852], [1.708, 3.218, 10.282], [7.77, 0.373, 6.64], [4.191, 5.452, 6.167], [6.267, 5.604, 12.359], [1.474, 7.513, 8.014], [5.251, 3.063, 12.308], [8.383, 5.905, 6.461], [7.542, 0.557, 8.235], [5.347, 9.317, 7.987], [9.937, 8.491, 6.251], [5.214, 8.133, 9.102], [2.143, 9.734, 6.176], [10.034, 6.006, 13.712], [5.014, 8.904, 12.595], [4.215, 8.894, 10.101], [9.577, 9.957, 11.394], [5.153, 6.782, 8.187], [8.458, 3.424, 8.326], [0.894, 5.374, 11.579], [2.932, 2.97, 9.241], [3.957, 0.662, 11.794], [5.375, 6.476, 6.589], [9.345, 9.159, 12.737], [8.534, 5.994, 8.086], [2.461, 9.048, 11.802], [9.028, 3.075, 6.828], [8.199, 2.126, 13.407], [10.037, 4.681, 9.692], [8.937, 9.77, 6.34], [0.572, 7.57, 12.139], [9.098, 7.178, 5.714], [3.725, 9.862, 5.735], [1.899, 6.135, 7.234], [8.244, 2.117, 10.6], [8.52, 4.809, 9.196], [5.583, 9.057, 14.107], [2.922, 4.879, 6.995], [5.168, 9.394, 6.359], [10.449, 7.977, 7.705], [9.041, 2.136, 12.032], [0.84, 8.941, 5.472], [6.34, 7.485, 10.248], [10.006, 3.417, 11.972], [10.079, 0.909, 11.898], [0.469, 4.041, 10.832], [6.382, 10.398, 5.926], [2.355, 1.893, 8.187], [1.336, 8.345, 10.904], [4.219, 2.542, 10.015], [5.309, 4.502, 13.162], [8.192, 1.866, 6.131], [4.932, 1.854, 11.263], [2.261, 3.598, 6.203], [1.714, 7.404, 9.633], [8.988, 4.465, 5.976], [10.082, 6.183, 12.14], [7.033, 6.244, 11.079], [3.662, 2.32, 21.875], [6.548, 7.582, 18.682], [2.373, 4.074, 22.245], [5.218, 7.622, 16.981], [0.997, 4.072, 20.775], [-0.125, 9.323, 20.479], [7.654, 5.816, 20.285], [7.649, 9.317, 20.284], [5.81, 4.125, 14.672], [3.659, 9.32, 21.876], [9.963, 8.185, 15.113], [5.128, 5.821, 20.478], [4.813, 7.57, 22.296], [6.526, 3.924, 18.327], [2.401, 9.321, 20.293], [5.241, 4.169, 16.585], [1.257, 7.55, 18.611], [-0.009, 4.088, 17.099], [4.223, 2.35, 16.58], [7.619, 7.569, 22.237], [6.5, 0.655, 18.615], [1.24, 0.633, 18.63], [0.996, 7.573, 20.777], [1.292, 2.353, 16.684], [2.368, 0.571, 22.247], [2.572, 9.353, 18.176], [9.31, 5.733, 16.718], [3.665, 5.82, 21.873], [9.014, 7.825, 18.03], [6.248, 4.072, 20.77], [9.137, 0.229, 15.293], [10.06, 7.573, 22.3], [4.815, 4.071, 22.298], [2.371, 7.574, 22.249], [3.942, 9.28, 16.74], [3.826, 4.152, 18.26], [8.908, 9.32, 21.868], [2.405, 5.824, 20.292], [-0.123, 2.323, 20.479], [5.124, 9.323, 20.48], [1.022, 9.405, 16.782], [8.909, 2.322, 21.869], [5.158, 0.499, 16.701], [0.103, 0.691, 16.854], [4.811, 0.572, 22.3], [2.769, 2.35, 18.141], [7.618, 0.573, 22.233], [10.058, 0.572, 22.297], [0.105, 7.41, 16.878], [9.045, 0.512, 18.102], [7.62, 4.074, 22.246], [5.167, -0.019, 14.754], [6.241, 0.572, 20.768], [7.651, 2.33, 20.285], [7.758, 9.381, 18.26], [-0.12, 5.824, 20.484], [10.062, 4.07, 22.299], [3.749, 0.594, 18.347], [0.994, 0.572, 20.775], [8.909, 5.82, 21.871], [6.867, 1.85, 16.296], [6.51, 9.27, 16.764], [6.243, 7.572, 20.767], [3.789, 7.473, 18.415], [2.675, 5.791, 18.173], [1.27, 5.697, 16.718], [9.05, 3.98, 18.505], [2.403, 2.318, 20.293], [7.875, 5.828, 18.122], [5.125, 2.323, 20.48], [7.837, 2.304, 18.112], [1.286, 4.053, 18.676], [3.601, 6.505, 14.606], [9.262, 2.563, 16.345], [3.939, 5.832, 16.3], [4.927, 7.719, 14.861], [8.781, 9.257, 14.344], [3.914, 5.296, 13.396], [6.461, 5.927, 16.76], [2.093, 7.325, 14.67], [0.571, 7.419, 13.964], [8.209, 1.76, 15.102]]}, "run_times": ["melt and quench of 2 cells with the learned potential PET-MAD, 64 runs (154 atoms): 1,910 to 7,190 s each on 4 vCPUs (AMD EPYC, Intel Xeon).", "r²SCAN relaxation, 128 runs (154 atoms): 103 to 840 s each on 16 vCPUs (AMD EPYC, Intel Xeon).", "HSE06 single point, 4 runs (154 atoms): 361 to 595 s each on 16 vCPUs (AMD EPYC)."]}